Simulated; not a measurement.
{"material": "amorphous SiO₂/largely crystalline HfO₂ with an oxide layer of 75% P and 25% Zr", "family": "dipole layers between amorphous silica and largely crystalline hafnia", "design": {"dopant": "Zr", "codopant": "P", "share": 75}, "added_cations_1e14_per_cm2": {"P": 5.44, "Zr": 1.81}, "method": "Learned potentials made this structure. NEP89 quenched the two films, and PET-MAD relaxed them, and then, with every mass set to 25 u, melted the middle of the stack at 5000 K, held it at 3200 K for 4.5 ps, cooled it to 1400 K in 9 ps and then to 100 K, and relaxed it. r²SCAN at 500 eV (PAW, Γ point, dipole correction) then relaxed it for up to 12 steps, towards 0.12 eV/Å. Atoms tagged 0 stayed where the potentials put them, and those tagged 2 moved as one body. The undoped stacks' and crystalline oxides' values were calculated beforehand in the DFT code, with the same PAW files. A threshold shift is the vacuum step of a blank, which is the same stack with a layer of HfO₂, less this stack's. In trials with P alone, no chain of bonds joined the silica to the hafnia in 3 of 16 cells. The shift of such a cell is that of two separate faces with the oxide between them, and not of a bonded gate stack.", "check_against_measurements": "This method missed its check: for six elements, differences between mean shifts were 0.32 V off, where 0.25 was allowed and predicting no change gives 0.44. That supports a large change's direction, and not its size. The other quantities are unchecked. No measured shift was compared for P. No measured shift was compared for Zr.", "limits": "There is no silicon channel, gate metal or fixed charge, and the layer was put at the interface by hand. The potentials have no explicit long-range electrostatics. PET-MAD's energies favour large dipoles more than r²SCAN's do, so it probably exaggerates differences between layers. The slab's free faces can set its gap. The melt's height is fixed by an assumed volume for each oxide, which the added thickness mostly repeats.", "note": "This is one small glass. Its step scatters from glass to glass by 0.6 to 1.2 V, depending on the layer, so only the mean of many is a prediction. A state's shares are as the DFT code divides it among the atoms, and another division would give other shares.", "zero_of_the_shifts": "The blank only adds HfO₂ to HfO₂, which should shift nothing, yet its vacuum step lies 0.26 ± 0.05 V from that of the stack with no layer, for an unknown cause. So the zero of these shifts is unsure by about that much, and those from the blank were mostly more negative than the measured ones.", "threshold_shift_of_all_cells_V": {"mean": -0.471, "standard_error": 0.108, "cells": 128, "mean_from_the_stack_with_no_layer": -0.206}, "r2SCAN": {"vacuum_step_hafnia_less_silica_eV": -1.45, "slab_gap_eV": 3.932, "highest_filled_state_shares": {"Si": 0.0, "O": 0.93, "Hf": 0.01, "Zr": 0.01, "P": 0.06}, "lowest_empty_state_shares": {"Si": 0.0, "O": 0.38, "Hf": 0.26, "Zr": 0.34, "P": 0.01}, "threshold_shift_V": 0.057, "largest_force_left_eV_per_angstrom": 0.084, "dopants": {"P": {"effective_coordination_number": 3.85, "oxygen_bond_angstrom": 1.535, "share_of_its_oxygens_on_Si": 0.09, "share_of_its_oxygens_on_Hf": 0.45}, "Zr": {"effective_coordination_number": 4.56, "oxygen_bond_angstrom": 2.05, "share_of_its_oxygens_on_Si": 0.0, "share_of_its_oxygens_on_Hf": 0.4}}, "Si_O_Si_bridges": 47, "oxygens_on_one_Si": 2, "O_O_bonds": 0}, "structure_from_the_learned_potentials": {"cell_angstrom": [10.5, 10.5, 30.0], "elements": "Si O O O O O O O O O Si Si O Si O O O O O Si O O Si Si Si O O Si O O O O O Si Si Si Si O O O Si O Si O O Si O Si O O O O O O O Si Si O O Si O Si Si O O Si O O O O O Si Hf Hf O Hf Hf O O O Hf O Hf O O O O O O O O O O O Hf Hf O O O O O O O O O O O Hf O O O Hf O Hf Hf O Hf O O Hf O Hf Hf O O Hf O O Hf O O Hf Hf O Hf O O O Hf O Hf O O Hf Zr O Zr O O O O O P O O O O O P P O O O O O P P O P O O", "tags": "010010000000111110100001100110100011110101010110101010110010011000011110111212122212222222211122112221121221121212111212122211122111212111121221111111111111111111111111111", "positions_angstrom": [[1.001, 0.464, 6.248], [0.794, 9.285, 9.963], [0.733, 9.462, 5.622], [10.414, 1.648, 5.907], [2.685, 8.772, 11.783], [9.079, 9.995, 8.586], [3.467, 5.588, 7.461], [7.79, 6.24, 5.26], [2.524, 7.428, 5.635], [0.857, 7.606, 7.573], [3.625, 1.691, 6.712], [9.263, 5.832, 5.843], [9.384, 1.93, 12.305], [4.171, 9.316, 11.572], [6.835, 1.283, 12.255], [7.513, 3.848, 12.138], [7.177, 6.488, 11.669], [1.061, 4.887, 7.81], [0.815, 0.107, 12.212], [0.24, 6.236, 8.203], [2.949, 3.075, 7.199], [9.174, 3.035, 7.94], [0.988, 7.881, 5.971], [8.023, 5.163, 11.343], [2.163, 4.058, 11.209], [4.939, 6.402, 5.312], [7.831, 2.153, 5.882], [0.251, 1.503, 11.566], [0.023, 6.513, 9.749], [4.55, 7.909, 7.392], [4.937, 1.68, 10.457], [6.599, 3.22, 7.94], [0.977, 0.293, 7.854], [2.572, 4.368, 8.073], [7.935, 2.332, 11.724], [0.054, 10.42, 9.093], [0.222, 6.376, 11.344], [7.404, 8.922, 10.423], [10.41, 6.859, 5.251], [3.298, 3.951, 12.37], [3.802, 6.824, 6.427], [7.901, 2.274, 10.1], [9.294, 2.764, 6.316], [7.991, 4.796, 9.737], [5.089, 1.95, 6.044], [6.424, 7.711, 10.961], [2.739, 4.065, 9.679], [7.906, 3.385, 8.917], [1.248, 2.772, 11.528], [3.947, 0.714, 7.946], [4.396, 0.132, 12.49], [9.305, 6.053, 7.467], [10.433, 1.226, 10.013], [6.349, 5.993, 7.422], [1.55, 5.499, 11.536], [5.244, 1.432, 12.077], [7.565, 9.588, 8.916], [6.233, 4.165, 5.485], [0.309, 7.839, 12.036], [6.339, 5.727, 5.816], [6.504, 0.295, 8.69], [4.955, 0.535, 9.231], [1.136, 9.147, 11.54], [2.498, 0.951, 5.8], [7.126, 8.416, 7.897], [6.422, 2.822, 6.353], [9.533, 4.225, 5.591], [9.503, 5.489, 11.89], [5.648, 7.095, 9.68], [4.913, 2.526, 13.278], [4.418, 9.709, 10.004], [5.906, 7.376, 8.127], [1.868, 2.858, 20.509], [8.984, 2.623, 20.614], [7.829, 9.829, 14.684], [8.856, 7.018, 24.321], [5.348, 8.005, 20.587], [1.852, 8.273, 22.736], [3.464, 9.432, 21.043], [1.856, 0.298, 22.931], [3.605, 9.685, 23.22], [5.355, 8.273, 22.738], [7.1, 5.414, 19.374], [0.108, 5.869, 24.744], [3.605, 3.062, 24.691], [8.855, 5.546, 22.935], [0.105, 8.308, 24.693], [5.354, 3.022, 22.735], [7.101, 3.061, 24.691], [7.105, 8.311, 24.696], [3.606, 0.622, 24.745], [0.336, 8.736, 17.075], [3.676, 4.183, 21.023], [7.178, 6.902, 20.824], [3.606, 4.433, 23.22], [0.105, 9.683, 23.223], [10.026, 5.049, 17.246], [1.871, 4.485, 19.183], [0.106, 3.06, 24.689], [7.104, 0.621, 24.749], [1.856, 3.023, 22.735], [7.135, 9.425, 21.068], [8.945, 4.062, 19.192], [3.606, 5.871, 24.747], [3.473, 6.937, 20.475], [8.854, 8.273, 22.738], [5.357, 0.297, 22.931], [8.939, 8.318, 17.374], [4.415, 2.506, 16.387], [5.354, 5.547, 22.932], [8.859, 6.855, 18.831], [7.105, 9.684, 23.225], [0.092, 6.81, 20.788], [1.857, 7.018, 24.318], [5.398, 2.875, 20.693], [7.01, 1.594, 20.709], [7.17, 0.108, 19.315], [8.854, 0.297, 22.936], [5.321, 9.529, 19.245], [5.356, 1.768, 24.318], [2.039, 3.976, 16.354], [8.855, 1.769, 24.32], [5.355, 7.018, 24.321], [7.104, 5.872, 24.745], [3.781, 1.604, 20.68], [3.567, 0.155, 19.315], [7.5, 9.835, 17.152], [0.106, 0.621, 24.745], [1.856, 1.77, 24.318], [8.784, 9.348, 19.13], [0.11, 9.313, 21.157], [1.719, 8.135, 20.671], [7.104, 4.434, 23.22], [0.125, 4.179, 21.06], [0.106, 4.434, 23.219], [0.226, 1.724, 20.56], [7.097, 4.18, 21.077], [5.426, 4.116, 19.106], [8.907, 8.079, 20.692], [1.858, 5.548, 22.928], [0.072, 5.405, 19.313], [3.601, 8.312, 24.69], [8.854, 3.022, 22.736], [3.808, 5.401, 19.132], [2.183, 2.065, 16.629], [1.402, 7.082, 18.628], [9.08, 2.752, 17.153], [5.494, 6.652, 19.036], [8.672, 6.814, 16.001], [2.185, 6.181, 15.113], [2.351, 1.85, 18.668], [5.299, 8.242, 11.986], [1.708, 8.326, 17.705], [8.697, 4.18, 15.458], [2.871, 8.256, 16.844], [5.609, 1.277, 18.241], [2.596, 2.316, 14.316], [8.52, 1.598, 18.725], [2.923, 5.156, 15.837], [7.343, 0.144, 15.793], [3.631, 0.325, 17.096], [5.745, 0.404, 15.789], [7.89, 1.554, 16.009], [1.934, 9.382, 18.923], [3.781, 5.483, 17.071], [8.702, 5.341, 16.434], [3.61, 3.261, 13.734], [0.218, 1.88, 16.695], [4.904, 1.183, 16.866], [7.474, 5.078, 17.352], [3.959, 4.417, 14.72]]}, "structure_after_r2SCAN": {"cell_angstrom": [10.5, 10.5, 30.0], "elements": "Si O O O O O O O O O Si Si O Si O O O O O Si O O Si Si Si O O Si O O O O O Si Si Si Si O O O Si O Si O O Si O Si O O O O O O O Si Si O O Si O Si Si O O Si O O O O O Si Hf Hf O Hf Hf O O O Hf O Hf O O O O O O O O O O O Hf Hf O O O O O O O O O O O Hf O O O Hf O Hf Hf O Hf O O Hf O Hf Hf O O Hf O O Hf O O Hf Hf O Hf O O O Hf O Hf O O Hf Zr O Zr O O O O O P O O O O O P P O O O O O P P O P O O", "tags": "010010000000111110100001100110100011110101010110101010110010011000011110111212122212222222211122112221121221121212111212122211122111212111121221111111111111111111111111111", "positions_angstrom": [[1.001, 0.464, 6.248], [0.791, 9.276, 9.976], [0.733, 9.462, 5.622], [10.414, 1.648, 5.907], [2.71, 8.792, 11.787], [9.079, 9.995, 8.586], [3.467, 5.588, 7.461], [7.79, 6.24, 5.26], [2.524, 7.428, 5.635], [0.857, 7.606, 7.573], [3.625, 1.691, 6.712], [9.263, 5.832, 5.843], [9.464, 1.976, 12.296], [4.198, 9.326, 11.576], [6.958, 1.175, 12.162], [7.535, 3.811, 12.12], [7.173, 6.468, 11.672], [1.061, 4.887, 7.81], [0.84, 0.091, 12.23], [0.24, 6.236, 8.203], [2.949, 3.075, 7.199], [9.174, 3.035, 7.94], [0.988, 7.881, 5.971], [8.024, 5.147, 11.343], [2.203, 4.045, 11.174], [4.939, 6.402, 5.312], [7.831, 2.153, 5.882], [0.319, 1.494, 11.573], [0.055, 6.498, 9.757], [4.55, 7.909, 7.392], [4.99, 1.682, 10.4], [6.599, 3.22, 7.94], [0.977, 0.293, 7.854], [2.572, 4.368, 8.073], [8.009, 2.313, 11.698], [0.059, 10.414, 9.099], [0.238, 6.352, 11.353], [7.409, 8.912, 10.418], [10.41, 6.859, 5.251], [3.498, 4.001, 12.15], [3.802, 6.824, 6.427], [7.955, 2.263, 10.08], [9.294, 2.764, 6.316], [7.986, 4.794, 9.735], [5.089, 1.95, 6.044], [6.436, 7.702, 10.963], [2.743, 4.058, 9.65], [7.906, 3.385, 8.917], [1.368, 2.725, 11.552], [3.947, 0.714, 7.946], [4.468, 0.162, 12.463], [9.305, 6.053, 7.467], [10.484, 1.224, 10.024], [6.349, 5.993, 7.422], [1.548, 5.446, 11.566], [5.375, 1.395, 11.977], [7.565, 9.588, 8.916], [6.233, 4.165, 5.485], [0.347, 7.811, 12.049], [6.339, 5.727, 5.816], [6.504, 0.295, 8.69], [4.96, 0.519, 9.209], [1.153, 9.132, 11.55], [2.498, 0.951, 5.8], [7.126, 8.416, 7.897], [6.422, 2.822, 6.353], [9.533, 4.225, 5.591], [9.505, 5.48, 11.881], [5.656, 7.093, 9.681], [5.17, 2.612, 13.064], [4.426, 9.707, 10.003], [5.906, 7.376, 8.127], [2.439, 2.835, 20.078], [9.561, 2.633, 20.156], [8.388, 9.806, 14.218], [9.464, 6.992, 23.853], [5.974, 8.005, 20.125], [2.46, 8.246, 22.268], [4.066, 9.427, 20.577], [2.464, 0.272, 22.463], [4.213, 9.658, 22.752], [5.963, 8.246, 22.27], [7.685, 5.406, 18.904], [0.716, 5.842, 24.276], [4.213, 3.035, 24.224], [9.463, 5.52, 22.467], [0.713, 8.282, 24.225], [5.961, 2.996, 22.267], [7.709, 3.034, 24.223], [7.712, 8.285, 24.228], [4.214, 0.595, 24.277], [0.908, 8.722, 16.643], [4.286, 4.165, 20.578], [7.799, 6.888, 20.346], [4.213, 4.407, 22.752], [0.713, 9.657, 22.755], [10.567, 4.986, 16.758], [2.463, 4.475, 18.786], [0.714, 3.034, 24.221], [7.712, 0.595, 24.282], [2.464, 2.997, 22.267], [7.743, 9.409, 20.596], [9.511, 4.09, 18.744], [4.214, 5.844, 24.279], [4.078, 6.932, 20.073], [9.462, 8.246, 22.27], [5.965, 0.271, 22.463], [9.515, 8.322, 16.879], [4.951, 2.519, 15.954], [5.962, 5.521, 22.464], [9.481, 6.875, 18.336], [7.713, 9.657, 22.757], [0.696, 6.795, 20.292], [2.465, 6.992, 23.85], [6.005, 2.86, 20.23], [7.61, 1.577, 20.253], [7.774, 0.115, 18.839], [9.462, 0.27, 22.468], [5.933, 9.53, 18.782], [5.964, 1.742, 23.851], [2.562, 3.942, 16.187], [9.463, 1.743, 23.852], [5.962, 6.992, 23.853], [7.711, 5.846, 24.277], [4.409, 1.59, 20.224], [4.172, 0.136, 18.879], [8.063, 9.845, 16.677], [0.714, 0.595, 24.278], [2.464, 1.744, 23.85], [9.372, 9.354, 18.643], [0.72, 9.293, 20.677], [2.321, 8.113, 20.201], [7.712, 4.408, 22.752], [0.7, 4.169, 20.592], [0.714, 4.408, 22.751], [0.791, 1.717, 20.13], [7.697, 4.166, 20.612], [6.016, 4.12, 18.651], [9.517, 8.081, 20.208], [2.466, 5.522, 22.46], [0.663, 5.39, 18.83], [4.209, 8.286, 24.222], [9.462, 2.996, 22.268], [4.39, 5.399, 18.752], [2.712, 2.008, 16.263], [2.044, 7.056, 18.131], [9.641, 2.768, 16.674], [6.077, 6.656, 18.594], [9.276, 6.813, 15.521], [2.378, 6.144, 14.967], [2.89, 1.786, 18.288], [5.315, 8.243, 11.988], [2.308, 8.318, 17.216], [9.215, 4.194, 14.957], [3.424, 8.332, 16.295], [6.221, 1.3, 17.769], [2.893, 2.392, 14.078], [9.098, 1.625, 18.256], [3.28, 5.193, 15.606], [7.911, 0.143, 15.314], [4.228, 0.325, 16.666], [6.319, 0.445, 15.318], [8.489, 1.539, 15.516], [2.555, 9.349, 18.451], [4.246, 5.604, 16.718], [9.259, 5.339, 15.943], [3.888, 3.354, 13.494], [0.758, 1.836, 16.281], [5.481, 1.206, 16.413], [8.034, 5.115, 16.873], [4.266, 4.528, 14.43]]}, "run_times": ["melt and quench of 2 cells with the learned potential PET-MAD, 64 runs (171 atoms): 2,041 to 5,690 s each on 4 vCPUs (AMD EPYC, Intel Xeon).", "r²SCAN relaxation, 128 runs (171 atoms): 149 to 889 s each on 16 vCPUs (AMD EPYC, Intel Xeon).", "HSE06 single point, 4 runs (171 atoms): 454 to 640 s each on 16 vCPUs (AMD EPYC, Intel Xeon)."]}